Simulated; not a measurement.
{"formula": "Pd(IO3)2", "space_group": "Pbca", "property": "relaxed structure and ground state", "method": {"name": "PBE", "program": "dft", "in_general": "The crystal is relaxed with density functional theory in a plane-wave PAW code, using PBE, a GGA functional, with spin. DFT starts from a learned potential's guess (PET-MAD or PET-OMat) where that lies near the starting structure, and from the starting structure too where the guess goes far. A few collinear magnetic orders are tried wherever a moment survives, and the relaxation keeps the starting symmetry unless such an order lowers it. All this is at 0 K, for perfectly ordered crystals, without zero-point energy, spin–orbit coupling, a Hubbard U or long-range dispersion forces."}, "values": {"volume_Å3_per_atom": 17.47, "density_g_per_cm3": 4.82, "formation_energy_eV_per_atom": -0.254, "band_gap_eV": 1.21, "least_direct_gap_eV": 1.27, "magnetic_order": "none"}, "structure": {"cell": {"a": 6.52, "b": 6.644, "c": 14.518}, "sites": [["Pd", "4a", 0, 0, 0], ["I", "8c", 0.0805, 0.0957, 0.3557], ["O", "8c", 0.0683, 0.6787, 0.6074], ["O", "8c", 0.2007, 0.0207, 0.4671], ["O", "8c", 0.2054, 0.7131, 0.2955]], "relaxed_in": "PBE", "starting_structure": "a measured one from the Crystallography Open Database", "before_relaxation": {"space_group": "Pbca", "cell": {"a": 5.839, "b": 6.037, "c": 15.071}, "sites": [["Pd", "4a", 0, 0, 0], ["I", "8c", 0.0369, 0.0905, 0.3486], ["O", "8c", 0.1213, 0.6716, 0.6045], ["O", "8c", 0.1838, 0.0044, 0.448], ["O", "8c", 0.2449, 0.7341, 0.2859]]}}, "measured": ["Measured at an unlisted temperature: a = 5.839 Å, b = 6.037 Å and c = 15.071 Å (Sun et al., Inorganic Chemistry, 2010; COD 4316838). The relaxed volume is 18.4% larger. In the measured cell, the relaxed fractional coordinates put the farthest atom 0.32 Å from its measured place."], "notes_on_the_results": {"notes": ["Relaxed Pd(IO₃)₂: space group Pbca, 36 atoms in the primitive cell, 17.47 Å³ per atom, 4.82 g/cm³", "Neighbours: Pd has 4 O at 2.01 Å [PdO₄ square, angles 86 to 94°]. I has 3 O (1 at 1.82 and 2 at 1.86 Å) [IO₃ trigonal pyramid]. O1 has 1 I at 1.86 Å and 1 Pd at 2.01 Å (I–O–Pd 126°). O2 has 1 I at 1.86 Å and 1 Pd at 2.01 Å (I–O–Pd 129°). O3 has 1 I at 1.82 Å.", "The strongest bonds, judged by their lengths, form layers, and the shortest contact between those is O–O at 2.96 Å.", "Formation energy: −0.254 eV per atom, from fcc Pd (space group Fm-3m), solid I₂ (space group Cmce) and O₂ molecules.", "Magnetism: no moments survive from a start with parallel spins.", "Band gap (PBE): 1.21 eV, indirect, from the zone-boundary point k = (0.5, 0.5, 0.5) to a point near k = (0, 0.22, 0). The least direct gap is 1.27 eV, at a point near k = (0, 0.17, 0). Here k is in the reciprocal axes of the conventional cell."]}, "run_times": {"this_calculation": ["The learned potential PET-MAD, first guess at the structure, which DFT may not use (36 atoms): 17 s on 4 vCPUs (Intel Xeon).", "PBE single point (36 atoms, 18 k-points, spin-polarised): 45 s on 4 vCPUs (AMD EPYC).", "PBE relaxation, 3 runs (36 atoms): from 11 s (18 k-points, 2 steps) to 46 s (18 k-points, 13 steps) on 16 vCPUs (AMD EPYC), summing to 70 s.", "PBE single point with band energies, 2 runs (36 atoms, 18 k-points): 18 s (bands at 49 k-points) and 18 s (bands at 18 k-points) on 16 vCPUs (AMD EPYC).", "Together these used 32 vCPU-minutes."]}}